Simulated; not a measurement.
{"formula": "Nb2Br8Cl", "space_group": "P-1", "property": "relaxed structure and formation energy", "method": {"name": "r²SCAN+rVV10", "program": "dft", "known_error": "On crystals of molecules or chains in our tests, it missed measured formation enthalpies by 0.07 eV per atom and volumes by 3% on average. Its competing phases and elements may have used any of our builds. Put on one zero, their energies agreed within 0.13 meV per atom in nine of ten, but about one magnetic run in fifty ended in another state."}, "notes": ["The hull is built from a list of measured and predicted phases of these elements, in the same method. Most of those were relaxed by a learned potential and then loosely by DFT, which in a few left the potential's cell as it was.", "In our tests the cohesive energies of 22 transition metals missed by 0.4 eV per atom on average, and a compound carries its elements' errors in proportion.", "A label such as Br1 counts that element's sites, in the structure's order.", "The formation energy is relative to bcc Nb, solid Br₂ and Cl₂ molecules.", "Our list of phases has no other structure of this formula, so none was compared.", "Its gap is called direct or indirect in the zone of the magnetic cell, which is twice as large as the crystal's primitive cell and folds its bands.", "Without a U, the gap in r²SCAN+rVV10 of a compound with moments on an open d shell can be several times too narrow.", "r²SCAN+rVV10 can choose the wrong magnetic order, or give one to a crystal that really has none."], "values": {"formation_energy_eV_per_atom": -1.024, "energy_above_hull_meV_per_atom": 73, "cohesive_energy_eV_per_atom": 3.45, "band_gap_eV": 0.3, "gap_is_direct": false, "least_direct_gap_eV": 0.33, "density_g_per_cm3": 3.96, "volume_Å3_per_atom": 32.76, "magnetic_order": "antiferromagnetic", "kind_of_order_is_decided_in_this_method": true, "net_moment_μB_per_formula_unit": 0.0, "dimensions_of_bonding": 1, "is_polar": false, "nearest_neighbours_Å": {"Nb–Br": 2.43, "Nb–Cl": 2.47}, "neighbours": {"Nb": "5 Br at 2.43 to 2.85 Å and 1 Cl at 2.47 Å [NbBr₅Cl octahedron, uneven bonds, angles 83 to 98°]", "Br1": "1 Nb at 2.46 Å", "Br2": "2 Nb at 2.55 and 2.85 Å (95° apart)", "Br3": "1 Nb at 2.47 Å", "Br4": "1 Nb at 2.43 Å", "Cl": "2 Nb at 2.47 Å (180° apart)"}, "shortest_distances_of_other_pairs_Å": {"Nb–Nb": 4.0}, "lowest_mixture_of_other_formulas": [{"formula": "NbBr5", "space_group": "Pnma", "share_of_atoms": 0.545, "formation_energy_eV_per_atom": -1.008, "structure_is_from": "the Materials Project"}, {"formula": "NbBr4", "space_group": "C2/m", "share_of_atoms": 0.227, "formation_energy_eV_per_atom": -1.057, "structure_is_from": "the Materials Project"}, {"formula": "NbBr2Cl2", "space_group": "Immm", "share_of_atoms": 0.227, "formation_energy_eV_per_atom": -1.349, "structure_is_from": "OQMD"}], "energy_above_that_mixture_meV_per_atom": 73}, "structure": {"cell": {"a": 6.611, "b": 7.423, "c": 7.949, "alpha": 76.69, "beta": 77.83, "gamma": 74.02}, "sites": [["Nb", "2i", 0.1179, 0.8796, 0.2884], ["Br", "2i", 0.1838, 0.2739, 0.6271], ["Br", "2i", 0.1965, 0.8037, 0.6015], ["Br", "2i", 0.3408, 0.1134, 0.1967], ["Br", "2i", 0.3883, 0.6056, 0.2056], ["Cl", "1a", 0, 0, 0]], "relaxed_in": "r²SCAN+rVV10", "before_relaxation": {"source": "a calculated one from the Alexandria database", "space_group": "C2/m", "cell": {"a": 8.967, "b": 12.422, "c": 8.182, "beta": 92.15}, "sites": [["Nb", "4i", 0.1135, 0, 0.284], ["Br", "4i", 0.1842, 0, 0.5916], ["Br", "4i", 0.3749, 0, 0.2076], ["Br", "8j", 0.0712, 0.1976, 0.2781], ["Cl", "2a", 0, 0, 0]]}}, "notes_on_the_results": {"notes": ["DFT reaches this structure both by itself and after a learned potential has taken the relaxation's first steps. No distortion of lower symmetry was looked for, except any that an order of spins or orbitals brings, so the crystal may be unstable against one.", "The crystal's relaxation began in space group C2/m with 11 atoms in the primitive cell, and didn't keep that symmetry.", "Through its 5 Br and 1 Cl, Nb shares an edge with 1 Nb, and a corner with 1 Nb (Nb–Cl–Nb 180°).", "The strongest bonds, judged by their lengths, form chains, and the shortest contact between those is Br–Br at 3.76 Å."]}, "run_times": {"relaxation_and_ground_state": ["The learned potential PET-MAD, first guess at the structure, which DFT may not use (11 atoms): 12 s on 4 vCPUs (Intel Xeon).", "r²SCAN+rVV10 single point, 5 runs (11 atoms): from 8 s (36 k-points, light settings) to 20 s (36 k-points, spin-polarised, light settings) on 4 vCPUs (Intel Xeon), summing to 63 s.", "r²SCAN+rVV10 single point, 34 runs (spin-polarised): from 5 s (11 atoms, 48 k-points, light settings) to 22 s (22 atoms, 24 k-points, light settings) on 16 vCPUs, summing to 6.3 min.", "r²SCAN+rVV10 relaxation, 6 runs (spin-polarised): from 4 s (11 atoms, 24 k-points, 2 steps) to 73 s (22 atoms, 64 k-points, 6 steps) on 16 vCPUs (Intel Xeon), summing to 3.7 min.", "r²SCAN+rVV10 single point with band energies, 2 runs (22 atoms, 64 k-points, spin-polarised): 40 s (bands at 104 k-points) and 54 s (bands at 131 k-points) on 16 vCPUs (Intel Xeon).", "Together these used 3.2 vCPU-hours."]}}